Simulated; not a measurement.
{"formula": "Zr4GaC2", "space_group": "Cmcm", "property": "Raman spectrum", "method": {"name": "harmonic modes at Γ, from force constants by perturbation theory in r²SCAN", "program": "The DFT code, with our own scripts for the modes and their symmetries", "known_error": "In our tests on 8 metals, half of 23 measured Raman lines were met within 2.1%, but three were 13 to 15% off."}, "notes": ["Only a few kinds of bond are examined in naming a mode's motion, so it may also stretch others.", "The lines' areas aren't calculated.", "The k-points can move a metal's low modes far: in our tests a denser mesh raised one by half in one metal, and made a large imaginary one real in another."], "caution": "Some of these results are doubtful; see the notes after them.", "structure": {"cell": {"a": 3.424, "b": 11.355, "c": 11.876}, "sites": [["Zr", "4a", 0, 0, 0], ["Zr", "4c", 0, 0.4239, 0.25], ["Zr", "8f", 0, 0.2621, 0.6068], ["Ga", "4c", 0, 0.1102, 0.25], ["C", "8f", 0, 0.3637, 0.0601]], "relaxed_in": "r²SCAN", "starting_structure": "a calculated one from the Alexandria database"}, "values": {"lines_allowed_by_symmetry": 18, "strongest_line_cm-1": null, "strongest_line_percent_of_area": null, "strongest_line_efficiency_1e-9_per_cm_per_sr": null, "total_efficiency_1e-9_per_cm_per_sr": null, "lines": [{"frequency_cm-1": 114, "symmetry": "B1g", "kinetic_energy_and_motion": "Zr 60%, Ga 39%"}, {"frequency_cm-1": 115, "symmetry": "Ag", "kinetic_energy_and_motion": "Zr 62%, Ga 37%"}, {"frequency_cm-1": 133, "symmetry": "B3g", "kinetic_energy_and_motion": "Ga 72%, Zr 27%"}, {"frequency_cm-1": 158, "symmetry": "B3g", "kinetic_energy_and_motion": "Zr 88%"}, {"frequency_cm-1": 195, "symmetry": "B2g", "kinetic_energy_and_motion": "Zr 98%"}, {"frequency_cm-1": 199, "symmetry": "Ag", "kinetic_energy_and_motion": "Zr 63%, Ga 36%"}, {"frequency_cm-1": 201, "symmetry": "B3g", "kinetic_energy_and_motion": "Zr 88%"}, {"frequency_cm-1": 210, "symmetry": "B1g", "kinetic_energy_and_motion": "Zr 87%"}, {"frequency_cm-1": 217, "symmetry": "B1g", "kinetic_energy_and_motion": "Zr 51%, Ga 48%"}, {"frequency_cm-1": 219, "symmetry": "Ag", "kinetic_energy_and_motion": "Zr 85%"}, {"frequency_cm-1": 267, "symmetry": "B3g", "kinetic_energy_and_motion": "Zr 90%"}, {"frequency_cm-1": 283, "symmetry": "Ag", "kinetic_energy_and_motion": "Zr 87%"}, {"frequency_cm-1": 483, "symmetry": "B3g", "kinetic_energy_and_motion": "C 97%; stretches Zr–C"}, {"frequency_cm-1": 491, "symmetry": "B2g", "kinetic_energy_and_motion": "C 98%; stretches Zr–C"}, {"frequency_cm-1": 493, "symmetry": "B1g", "kinetic_energy_and_motion": "C 98%; stretches Zr–C"}, {"frequency_cm-1": 518, "symmetry": "Ag", "kinetic_energy_and_motion": "C 99%; stretches Zr–C"}, {"frequency_cm-1": 546, "symmetry": "B3g", "kinetic_energy_and_motion": "C 97%; stretches Zr–C"}, {"frequency_cm-1": 558, "symmetry": "Ag", "kinetic_energy_and_motion": "C 98%; stretches Zr–C"}], "optical_modes_by_where_symmetry_allows_them": {"Raman": "6Ag + 4B1g + 2B2g + 6B3g", "infrared": "7B1u + 7B2u + 4B3u", "neither Raman nor infrared": "3Au"}}, "ground_state": {"method": "r²SCAN", "program": "dft", "energy_above_hull_meV_per_atom": 30, "magnetic_order": "none"}, "notes_on_the_results": {"notes": ["In r²SCAN the crystal has no gap, so any laser would be in resonance.", "A separate calculation of its harmonic spectrum, by frozen waves, found no imaginary mode at its own wavevectors."]}, "run_times": {"this_property": ["r²SCAN DFPT Γ-point phonons with their ground state (14 atoms, 450 k-points): 32 min on 16 vCPUs (Intel Xeon)."]}}